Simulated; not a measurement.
{"formula": "Li3NdBi2", "space_group": "P-3m1", "property": "surface energy and work function", "of": {"face": "(0 0 0 1)", "termination": "half a plane of Li, with Li at 1.09 Å and Bi at 1.84 Å beneath it as cut"}, "method": {"name": "r²SCAN on a slab", "program": "our DFT code", "known_error": "In our r²SCAN tests, work functions were 0.2 eV too low on average and up to 0.7 (37 faces of 16 crystals), and five elements' mean surface energies within 21% of measurement; compounds' are untested."}, "notes": ["The surface stress is rough: in our test on one face of a metal, it went from 0.8 to 1.9 N/m with the mesh and the thickness.", "The cut leaves half of one plane on each side, and a face that ends in a whole plane can have very different values.", "The cut breaks 26.3 Li–Bi (2.93 to 3.27 Å), 15.8 Li–Li (2.92 Å) and 5.3 Li–Nd (3.74 Å) bonds per nm², for the two new faces together.", "The slab is bare and stoichiometric. A learned potential (PET-OMat) chose its cut and starting positions, from which r²SCAN relaxed it. A reconstruction may have been missed, and no other thickness was tried.", "The values leave out spin–orbit coupling.", "The remaining notes are on the crystal's structure and ground state.", "Nd is calculated as trivalent, with its 4f electrons held in the core, so their moment and levels are left out. Its PAW file is pslibrary's, regenerated with an added f projector that was set by agreement with VASP.", "The ground state's values with spin–orbit coupling are our DFT code's without it, plus the changes that VASP finds in r²SCAN, since our DFT code can't add it with our PAW files that hold 4f electrons in the core."], "caution": "Some of these results are doubtful; see the notes after them.", "structure": {"cell": {"a": 4.688, "c": 7.48}, "sites": [["Li", "1a", 0, 0, 0], ["Li", "2d", "1/3", "2/3", 0.146], ["Nd", "1b", 0, 0, 0.5], ["Bi", "2d", "1/3", "2/3", 0.7537]], "relaxed_in": "r²SCAN", "starting_structure": "a measured one from the Crystallography Open Database", "slab": {"atoms": 24, "thickness_A": 15.0, "surface_cell": {"a": 4.69, "b": 8.12, "gamma": 90.0}}}, "values": {"surface_energy_J_per_m2": 0.46, "work_function_eV": null, "tensile_surface_stress_averaged_over_directions_N_per_m": 0.0, "outer_atoms_move_out_from_slab_middle_A": {"Li": -0.52}}, "ground_state": {"method": "r²SCAN", "program": "our DFT code", "energy_above_hull_meV_per_atom": 0, "magnetic_order_without_4f_moments": "none"}, "notes_on_the_results": {"notes": ["The crystal has next to no gap, but the slab has one of 0.35 eV, and its Fermi level is taken at the middle of that. So its levels are unreliable, and aren't given as values.", "The remaining notes are on the crystal's structure and ground state.", "The ground state's bands, in r²SCAN, touch or overlap only slightly, and that functional can close a real gap.", "Spin–orbit coupling takes the ground state's density of states at the Fermi level from 0.03 to 0.09 per eV per atom."]}, "run_times": {"this_property": ["The learned potential PET-OMat, first guess at the structure, which DFT may not use (6 atoms): 9 s on 4 vCPUs (AMD EPYC).", "The learned potential PET-OMat, screening and relaxations of candidate slabs, 3 runs (at most 112 atoms): from 45 s (1 face) to 3.9 min (13 faces) on 16 vCPUs, summing to 5.8 min.", "Our DFT code, r²SCAN relaxation in a fixed cell, 4 runs (cell with vacuum): from 28 s (24 atoms, 40 k-points, 5 steps) to 2.2 min (48 atoms, 20 k-points, 4 steps) on 16 vCPUs (Intel Xeon), summing to 4.2 min.", "Our DFT code, r²SCAN single point, 6 runs: from 21 s (12 atoms, 756 k-points) to 2.2 min (48 atoms, 42 k-points, cell with vacuum) on 16 vCPUs (Intel Xeon), summing to 6.3 min.", "Our DFT code, r²SCAN single point, 2 runs (6 atoms): 2.7 min (1,536 k-points) and 2.8 min (1,596 k-points) on 4 vCPUs (AMD EPYC).", "Our DFT code, r²SCAN single point with band energies, 3 runs (cell with vacuum): from 46 s (24 atoms, 84 k-points, bands at 22 k-points) to 3.0 min (48 atoms, 42 k-points, bands at 17 k-points) on 16 vCPUs (Intel Xeon), summing to 4.6 min.", "Together these used 5.9 vCPU-hours.", "These runs were for 4 cuts of its faces together."]}}